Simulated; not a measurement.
{"material": "amorphous SiO₂/largely crystalline HfO₂ with an oxide layer of 75% Sr and 25% Mg", "family": "dipole layers between amorphous silica and largely crystalline hafnia", "design": {"dopant": "Mg", "codopant": "Sr", "share": 75}, "added_cations_1e14_per_cm2": {"Mg": 1.81, "Sr": 5.44}, "method": "Learned potentials made this structure. NEP89 quenched the two films, and PET-MAD relaxed them, and then, with every mass set to 25 u, melted the middle of the stack at 5000 K, held it at 3200 K for 4.5 ps, cooled it to 1400 K in 9 ps and then to 100 K, and relaxed it. r²SCAN at 500 eV (PAW, Γ point, dipole correction) then relaxed it for up to 12 steps, towards 0.12 eV/Å. Atoms tagged 0 stayed where the potentials put them, and those tagged 2 moved as one body. The undoped stacks' and crystalline oxides' values were calculated beforehand in the DFT code, with the same PAW files. A threshold shift is the vacuum step of a blank, which is the same stack with a layer of HfO₂, less this stack's.", "check_against_measurements": "This method missed its check: for six elements, differences between mean shifts were 0.32 V off, where 0.25 was allowed and predicting no change gives 0.44. That supports a large change's direction, and not its size. The other quantities are unchecked. Measured with Sr alone, in other stacks: the most negative of five caps of unknown dose (Kirsch et al., Applied Physics Letters, 2008), whose shifts were 0.25 to 0.6 V in size (Sivasubramani et al., VLSI Symposium 2007).", "limits": "There is no silicon channel, gate metal or fixed charge, and the layer was put at the interface by hand. The potentials have no explicit long-range electrostatics. PET-MAD's energies favour large dipoles more than r²SCAN's do, so it probably exaggerates differences between layers. The slab's free faces can set its gap. The melt's height is fixed by an assumed volume for each oxide, which the added thickness mostly repeats.", "note": "This is one small glass. Its step scatters from glass to glass by 0.6 to 1.2 V, depending on the layer, so only the mean of many is a prediction. A state's shares are as the DFT code divides it among the atoms, and another division would give other shares.", "zero_of_the_shifts": "The blank only adds HfO₂ to HfO₂, which should shift nothing, yet its vacuum step lies 0.26 ± 0.05 V from that of the stack with no layer, for an unknown cause. So the zero of these shifts is unsure by about that much, and those from the blank were mostly more negative than the measured ones.", "threshold_shift_of_all_cells_V": {"mean": -1.016, "standard_error": 0.078, "cells": 127, "mean_from_the_stack_with_no_layer": -0.744}, "r2SCAN": {"vacuum_step_hafnia_less_silica_eV": -1.282, "slab_gap_eV": 4.151, "highest_filled_state_shares": {"Si": 0.0, "O": 0.93, "Hf": 0.06, "Mg": 0.0, "Sr": 0.0}, "lowest_empty_state_shares": {"Si": 0.0, "O": 0.48, "Hf": 0.52, "Mg": 0.0, "Sr": 0.0}, "threshold_shift_V": -0.635, "largest_force_left_eV_per_angstrom": 0.099, "dopants": {"Mg": {"effective_coordination_number": 4.34, "oxygen_bond_angstrom": 2.038, "share_of_its_oxygens_on_Si": 0.44, "share_of_its_oxygens_on_Hf": 0.67}, "Sr": {"effective_coordination_number": 5.21, "oxygen_bond_angstrom": 2.512, "share_of_its_oxygens_on_Si": 0.68, "share_of_its_oxygens_on_Hf": 0.44}}, "Si_O_Si_bridges": 42, "oxygens_on_one_Si": 13, "O_O_bonds": 0}, "structure_from_the_learned_potentials": {"cell_angstrom": [10.5, 10.5, 29.0], "elements": "Si Si O O Si O Si O O O O O Si O O O Si O O O O Si O O Si O O O O O Si O O O O O O Si O O Si O O O Si O O O O O O Si O Si O O O Si O Si Si O Si Si Si Si Si O Si O Si O O O O Hf O Hf O O Hf O O Hf Hf Hf O Hf Hf O Hf O O O O O O O O Hf Hf O O O Hf Hf O Hf O O O O O Hf O O Hf Hf O O O Hf O O O O O Hf O O O Hf Hf O O O O Hf Hf Hf O O O O Mg Sr O Sr Mg Sr O O O Sr O O Sr Sr O O", "tags": "1110110010101001010011110011100110001110111001110010000001111010000001102221222211111211211112222121222122122211211222111121112111222122112121211111111111111111", "positions_angstrom": [[0.628, 8.651, 10.456], [10.239, 4.686, 11.658], [9.778, 7.829, 9.995], [8.092, 8.083, 7.888], [0.206, 2.839, 9.23], [4.144, 4.622, 15.221], [3.524, 4.917, 7.914], [3.116, 3.634, 6.969], [4.886, 6.024, 12.741], [4.098, 6.416, 5.422], [5.875, 8.838, 15.029], [0.769, 2.7, 5.993], [8.451, 2.75, 13.406], [2.774, 8.664, 6.392], [2.64, 6.227, 7.555], [6.007, 4.674, 10.313], [5.498, 5.743, 6.054], [0.368, 4.121, 10.23], [1.29, 6.825, 5.466], [4.812, 10.078, 5.986], [2.249, 8.13, 10.178], [4.786, 3.643, 10.295], [0.565, 8.907, 12.05], [1.014, 10.016, 9.567], [6.309, 0.128, 6.18], [5.06, 5.32, 7.561], [8.265, 7.71, 15.714], [6.869, 6.808, 10.967], [3.571, 4.379, 9.456], [6.863, 2.955, 7.623], [2.055, 2.389, 6.949], [5.254, 2.233, 9.463], [0.764, 5.67, 12.353], [10.346, 6.828, 7.807], [1.585, 2.335, 8.507], [8.13, 5.674, 8.901], [9.768, 3.503, 12.745], [4.536, 5.859, 16.258], [5.22, 0.426, 13.651], [6.619, 6.899, 5.998], [8.54, 2.057, 10.724], [7.556, 1.133, 9.812], [3.32, 10.473, 10.975], [3.594, 10.123, 8.421], [2.75, 7.057, 6.161], [10.056, 1.736, 10.254], [4.473, 3.113, 11.784], [8.194, 1.56, 12.242], [6.418, 1.572, 5.421], [9.166, 7.465, 5.566], [8.116, 3.553, 10.412], [3.431, 10.082, 6.815], [10.021, 4.987, 6.056], [7.791, 7.989, 6.281], [2.642, 0.963, 6.451], [6.151, 4.342, 5.447], [6.517, 0.387, 7.765], [6.03, 7.052, 12.299], [7.15, 7.097, 13.541], [2.653, 9.734, 9.729], [4.872, 9.381, 13.81], [9.66, 3.036, 7.976], [7.557, 5.236, 10.412], [9.029, 7.041, 8.727], [10.364, 6.546, 6.196], [6.956, 3.012, 5.99], [6.589, 1.735, 8.651], [8.534, 3.008, 5.594], [9.867, 3.431, 6.401], [8.859, 5.564, 11.474], [6.819, 7.498, 15.089], [7.341, 9.453, 5.728], [5.971, 7.352, 23.573], [8.364, 9.101, 21.566], [3.164, 0.351, 23.52], [4.975, 2.078, 18.696], [5.642, 2.102, 21.762], [9.78, 0.348, 22.051], [5.971, 0.352, 23.573], [3.114, 9.103, 21.564], [10.039, 5.578, 19.217], [5.111, 0.413, 19.943], [9.786, 7.489, 19.901], [1.795, 8.693, 19.548], [5.406, 9.29, 18.844], [7.115, 9.101, 23.15], [2.1, 4.734, 17.079], [8.439, 2.242, 19.328], [4.529, 7.352, 22.046], [5.352, 8.582, 12.411], [1.048, 1.85, 19.058], [5.706, 7.305, 19.894], [3.019, 2.609, 18.371], [5.642, 5.601, 21.761], [3.113, 2.103, 21.564], [0.722, 0.348, 23.576], [3.113, 5.605, 21.564], [8.962, 1.998, 14.767], [8.412, 3.853, 23.525], [6.104, 5.333, 19.368], [1.867, 5.599, 23.151], [5.971, 3.853, 23.575], [0.392, 9.1, 21.763], [1.907, 0.107, 19.485], [7.116, 5.601, 23.152], [1.867, 2.099, 23.151], [3.464, 7.055, 16.235], [7.116, 2.101, 23.152], [0.721, 3.85, 23.579], [3.162, 3.852, 23.519], [0.926, 8.539, 17.678], [3.553, 8.563, 18.726], [8.363, 2.103, 21.567], [1.462, 6.71, 16.678], [7.472, 8.849, 18.401], [3.163, 7.352, 23.522], [9.779, 7.349, 22.052], [4.53, 3.853, 22.047], [9.53, 9.935, 16.362], [9.822, 0.802, 19.834], [6.62, 3.228, 19.138], [2.754, 4.767, 19.097], [0.391, 5.6, 21.764], [1.66, 6.463, 19.139], [0.956, 7.172, 14.92], [7.893, 5.949, 18.894], [0.391, 2.1, 21.766], [9.646, 1.38, 16.543], [4.466, 3.988, 19.961], [6.029, 6.341, 15.856], [0.723, 7.349, 23.576], [1.868, 9.098, 23.15], [9.779, 3.849, 22.052], [5.004, 2.617, 16.772], [8.412, 7.352, 23.526], [8.412, 0.35, 23.524], [3.306, 9.183, 14.082], [9.176, 8.327, 17.382], [4.531, 0.353, 22.048], [3.136, 3.078, 16.24], [5.642, 9.102, 21.76], [5.01, 0.104, 17.426], [8.363, 5.604, 21.566], [1.168, 3.884, 19.711], [7.744, 7.742, 19.992], [9.659, 7.312, 13.309], [1.121, 1.284, 17.092], [6.441, 1.11, 15.609], [5.232, 4.169, 13.329], [2.735, 9.99, 16.476], [9.227, 3.932, 20.065], [10.03, 6.302, 17.352], [4.717, 5.383, 17.848], [2.041, 0.585, 12.878], [7.046, 3.454, 13.691], [2.688, 1.79, 14.915], [5.575, 0.628, 11.371], [2.576, 7.091, 12.82], [7.893, 1.338, 17.567], [9.915, 2.791, 18.019]]}, "structure_after_r2SCAN": {"cell_angstrom": [10.5, 10.5, 29.0], "elements": "Si Si O O Si O Si O O O O O Si O O O Si O O O O Si O O Si O O O O O Si O O O O O O Si O O Si O O O Si O O O O O O Si O Si O O O Si O Si Si O Si Si Si Si Si O Si O Si O O O O Hf O Hf O O Hf O O Hf Hf Hf O Hf Hf O Hf O O O O O O O O Hf Hf O O O Hf Hf O Hf O O O O O Hf O O Hf Hf O O O Hf O O O O O Hf O O O Hf Hf O O O O Hf Hf Hf O O O O Mg Sr O Sr Mg Sr O O O Sr O O Sr Sr O O", "tags": "1110110010101001010011110011100110001110111001110010000001111010000001102221222211111211211112222121222122122211211222111121112111222122112121211111111111111111", "positions_angstrom": [[0.63, 8.619, 10.427], [10.217, 4.644, 11.649], [9.772, 7.799, 10.004], [8.092, 8.083, 7.888], [0.2, 2.815, 9.222], [4.159, 4.435, 15.082], [3.524, 4.917, 7.914], [3.116, 3.634, 6.969], [4.864, 5.938, 12.649], [4.098, 6.416, 5.422], [5.839, 8.669, 14.939], [0.769, 2.7, 5.993], [8.458, 2.686, 13.372], [2.774, 8.664, 6.392], [2.64, 6.227, 7.555], [6.023, 4.591, 10.295], [5.498, 5.743, 6.054], [0.369, 4.078, 10.235], [1.29, 6.825, 5.466], [4.812, 10.078, 5.986], [2.247, 8.107, 10.152], [4.772, 3.606, 10.264], [0.555, 8.89, 12.016], [0.995, 9.974, 9.517], [6.309, 0.128, 6.18], [5.06, 5.32, 7.561], [8.25, 7.522, 15.594], [6.839, 6.752, 10.873], [3.565, 4.379, 9.453], [6.863, 2.955, 7.623], [2.055, 2.389, 6.949], [5.218, 2.213, 9.408], [0.732, 5.638, 12.337], [10.346, 6.828, 7.807], [1.585, 2.335, 8.507], [8.13, 5.674, 8.901], [9.768, 3.452, 12.726], [4.534, 5.668, 16.119], [5.262, 0.309, 13.592], [6.619, 6.899, 5.998], [8.54, 2.015, 10.7], [7.53, 1.107, 9.81], [3.257, 10.47, 10.96], [3.594, 10.123, 8.421], [2.75, 7.057, 6.161], [10.055, 1.686, 10.222], [4.47, 3.046, 11.739], [8.203, 1.504, 12.209], [6.418, 1.572, 5.421], [9.166, 7.465, 5.566], [8.136, 3.51, 10.376], [3.431, 10.082, 6.815], [10.021, 4.987, 6.056], [7.791, 7.989, 6.281], [2.642, 0.963, 6.451], [6.151, 4.342, 5.447], [6.517, 0.387, 7.765], [5.996, 6.976, 12.202], [7.123, 6.985, 13.426], [2.636, 9.712, 9.705], [4.866, 9.276, 13.721], [9.66, 3.036, 7.976], [7.553, 5.2, 10.384], [9.029, 7.041, 8.727], [10.364, 6.546, 6.196], [6.956, 3.012, 5.99], [6.589, 1.735, 8.651], [8.534, 3.008, 5.594], [9.867, 3.431, 6.401], [8.83, 5.512, 11.468], [6.796, 7.338, 14.98], [7.341, 9.453, 5.728], [5.992, 7.1, 23.409], [8.384, 8.849, 21.402], [3.185, 0.1, 23.356], [4.96, 1.858, 18.568], [5.663, 1.85, 21.598], [9.801, 0.096, 21.887], [5.992, 0.1, 23.409], [3.135, 8.851, 21.399], [10.044, 5.327, 19.051], [5.147, 0.175, 19.785], [9.78, 7.233, 19.745], [1.827, 8.472, 19.423], [5.438, 9.068, 18.666], [7.136, 8.849, 22.986], [2.092, 4.539, 16.928], [8.444, 2.002, 19.189], [4.55, 7.1, 21.882], [5.323, 8.5, 12.312], [1.061, 1.613, 18.934], [5.717, 7.058, 19.72], [3.009, 2.394, 18.217], [5.663, 5.349, 21.597], [3.134, 1.851, 21.4], [0.743, 0.097, 23.412], [3.134, 5.353, 21.4], [8.972, 1.877, 14.692], [8.433, 3.601, 23.361], [6.114, 5.086, 19.197], [1.888, 5.347, 22.987], [5.992, 3.601, 23.411], [0.413, 8.848, 21.599], [1.94, -0.111, 19.398], [7.137, 5.349, 22.987], [1.888, 1.848, 22.987], [3.462, 6.859, 16.071], [7.137, 1.849, 22.987], [0.742, 3.598, 23.415], [3.183, 3.6, 23.355], [0.94, 8.339, 17.568], [3.576, 8.36, 18.58], [8.384, 1.851, 21.403], [1.464, 6.522, 16.557], [7.508, 8.621, 18.243], [3.184, 7.1, 23.358], [9.8, 7.098, 21.887], [4.551, 3.601, 21.883], [9.565, 9.714, 16.153], [9.834, 0.552, 19.684], [6.631, 2.989, 18.968], [2.757, 4.551, 18.961], [0.412, 5.348, 21.6], [1.676, 6.252, 18.988], [0.951, 7.118, 14.84], [7.9, 5.678, 18.732], [0.412, 1.848, 21.602], [9.668, 1.158, 16.422], [4.48, 3.741, 19.797], [6.029, 6.156, 15.736], [0.744, 7.098, 23.412], [1.889, 8.846, 22.986], [9.8, 3.597, 21.888], [5.002, 2.415, 16.655], [8.433, 7.1, 23.362], [8.433, 0.098, 23.36], [3.297, 9.102, 13.982], [9.216, 8.134, 17.228], [4.552, 0.101, 21.884], [3.148, 2.902, 16.107], [5.662, 8.851, 21.596], [5.029, -0.103, 17.282], [8.384, 5.352, 21.402], [1.17, 3.665, 19.55], [7.758, 7.482, 19.814], [9.631, 7.281, 13.26], [1.113, 1.0, 17.003], [6.475, 0.978, 15.502], [5.238, 4.095, 13.269], [2.746, 9.775, 16.352], [9.234, 3.686, 19.917], [10.038, 6.098, 17.202], [4.697, 5.162, 17.693], [1.896, 0.464, 12.826], [7.054, 3.386, 13.654], [2.64, 1.618, 14.816], [5.504, 0.627, 11.326], [2.574, 7.007, 12.797], [7.929, 1.067, 17.444], [9.923, 2.562, 17.893]]}, "run_times": ["melt and quench of 2 cells with the learned potential PET-MAD, 64 runs (160 atoms): 2,063 to 6,401 s each on 4 vCPUs (AMD EPYC, Intel Xeon).", "r²SCAN relaxation, 127 runs (160 atoms): 87 to 799 s each on 16 vCPUs (AMD EPYC, Intel Xeon).", "HSE06 single point, 4 runs (160 atoms): 402 to 529 s each on 16 vCPUs (AMD EPYC)."]}